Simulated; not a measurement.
{"formula": "Dy6CoTe2", "space_group": "P-62m", "property": "electric field gradients and quadrupole couplings", "method": {"name": "r²SCAN+rVV10", "program": "our DFT code", "known_error": "In our tests on 74 crystals, none a known magnet or with a U, 83 quadrupole couplings lay typically 10% from the measured ones, but small ones can be far off, and in four salts with nearly degenerate d orbitals Fe's Mössbauer splittings were mostly 1.6 to 3 times too large."}, "notes": ["The gradients are for atoms at rest. Vzz is the tensor's principal value of largest size. A coupling is the size of eQVzz/h, for the isotope's tabulated quadrupole moment Q (Stone, IAEA, INDC(NDS)-0833, 2021). A site's number counts its element's sites in the structure's order.", "Spin–orbit coupling is left out, which can move the gradients at and beside Te. In our tests it moved some heavy elements' by next to nothing, and Bi's in Bi₂Se₃ by over half.", "The gradients are those of the magnetic state, whose order, uneven filling of the orbitals or slight distortion can give a site a gradient or an asymmetry that the structure's symmetry forbids. Where it makes a site's atoms differ, the largest is given. An NQR line leaves out the hyperfine field of that order, which would split it.", "In our tests on five metals of lanthanides with 4f in the core, each relaxed in both codes, our DFT code's and VASP's gradients at atoms other than the lanthanide and Pt differed by up to a quarter, and small ones and their asymmetries by more.", "Any hyperfine field from the 4f moments of Dy is left out.", "The remaining notes are on the crystal's structure and ground state.", "Dy is calculated as trivalent, with its 4f electrons held in the core, so their moment and levels are left out. Its PAW file is pslibrary's, regenerated with an added f projector that was set by agreement with VASP.", "The ground state's values with spin–orbit coupling are our DFT code's without it, plus the changes that VASP finds in r²SCAN, since our DFT code can't add it with our PAW files that hold 4f electrons in the core.", "r²SCAN+rVV10 can give a metal moments that are too large, or that the real one lacks, and can choose the wrong order."], "caution": "Some of these results are doubtful; see the notes after them.", "structure": {"cell": {"a": 8.263, "c": 3.924}, "sites": [["Dy", "3f", 0.4004, 0, 0], ["Dy", "3g", 0.7653, 0, 0.5], ["Co", "1a", 0, 0, 0], ["Te", "2d", "1/3", "2/3", 0.5]], "relaxed_in": "r²SCAN+rVV10", "starting_structure": "a calculated one from the Materials Project"}, "values": {"sites": {"Dy1": {"Vzz_1e21_V_per_m2": null}, "Dy2": {"Vzz_1e21_V_per_m2": null}, "Co": {"Vzz_1e21_V_per_m2": 6.34, "asymmetry": 0.0, "Vzz_axis": "along c", "isotope": "59Co", "quadrupole_coupling_size_MHz": 64.4, "highest_NQR_line_MHz": 13.8}, "Te": {"Vzz_1e21_V_per_m2": -9.12, "asymmetry": 0.0}}}, "ground_state": {"method": "r²SCAN+rVV10", "program": "our DFT code", "energy_above_hull_meV_per_atom": 5, "magnetic_order_without_4f_moments": "ferromagnetic", "kind_of_order_is_decided_in_this_method": false}, "notes_on_the_results": {"notes": ["In 10²¹ V/m², Vzz comes out as −6.94 (asymmetry 0.98) at Dy1 and −11.5 (asymmetry 0.10) at Dy2. That isn't given as a value, since the 4f electrons are frozen as a round shell, which leaves out their own gradient.", "By Löwdin's projections, Co's d orbitals hold 7.89 electrons, and dxy + dx²−y² − (dxz + dyz)/2 − dz² is +0.06, with z along the axis of Vzz. These counts move charge from anions to cations, so they compare only between sites with like neighbours, and to about 0.03 electron. A positive imbalance makes Vzz more positive, but uneven p orbitals, which aren't counted, often outweigh it.", "At Te, a coarser mesh of k-points may change the gradient by up to a quarter, or by 0.04 × 10²¹ V/m² where it is small.", "Where the asymmetry is near 1, Vzz's sign and axis say little.", "The remaining notes are on the crystal's structure and ground state.", "The magnetic order is undecided, since the lowest states are too close to rank with confidence.", "Spin–orbit coupling takes the ground state's largest spin moment from 0.99 to 0.66 μB, as VASP has it in r²SCAN."]}, "run_times": {"this_property": ["Our DFT code, r²SCAN+rVV10 single point with electric field gradients, 2 runs (9 atoms, spin-polarised): 80 s (1,024 k-points) and 2.5 min (2,100 k-points) on 16 vCPUs (AMD EPYC).", "Our DFT code, r²SCAN+rVV10 single point (9 atoms, 468 k-points, spin-polarised): 79 s on 16 vCPUs (AMD EPYC).", "Together these used 82 vCPU-minutes."]}}